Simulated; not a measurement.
{"property": "adsorption energy", "adsorbate": "MoO2Cl2", "adsorbate_name": "dichlorodioxomolybdenum", "adsorbate_formula": "Cl2MoO2", "surface": "bare TaC(100)", "series": ["Adsorption of MoO2Cl2 on the bare (100) faces of cubic nitrides and carbides, changing the compound"], "definition": "The energy of the slab with one adsorbate, less those of the relaxed clean slab and the free adsorbate, so that a negative one means binding. It has no zero-point, thermal or spin–orbit term.", "method": "Plane-wave PAW DFT, with a dipole correction and Gaussian smearing of 0.2 eV, extrapolated to none. r²SCAN+rVV10 relaxed the slabs at a cutoff of 570 eV with a shifted 3×3 mesh, and their energies are single points with a shifted 4×4 mesh. rev-vdW-DF2 and vdW-DF2 each relaxed the lowest structure and its references again, with no search of its own (so a looser form may be lower in it) and with the slab scaled to its own lattice, at 510 eV (570 for vdW-DF2). The free adsorbate is in a box, at Γ with 0.01 eV of smearing. The DFT code's cutoffs are the middle of a smooth edge, and its single points have its search for lower electronic states. The slab's runs have no spin, and that with the adsorbate was tested for a magnetic state.", "slab": "The slab was cut from the bulk crystal, with 4 atomic layers. The lowest 2 are held at the bulk's places. Its cell has 52 Ta and 52 C, and one adsorbate on one side, which is 0.78 per nm².", "search": "The learned potential PET-MAD with D3 and another learned potential proposed poses from 208 starts and 48 further moves. DFT took a few steps in 8 trials, and went on to relax 4. The search was for the whole molecule, and didn't look for its reactions, whose products may lie much lower. Starts were put in contact, so a barrier may lie between the gas and a structure here.", "known_errors": "Against 5 measured energies of small molecules on RuO₂, IrO₂ and TiN, r²SCAN+rVV10 failed our check. It missed them by 0.47 eV on average (41% of their mean), mostly binding too strongly. The other methods' errors in the energies were 31% in rev-vdW-DF2, 17% in vdW-DF2 and 36% in RPBE. None of those adsorbates had Cl or Mo. Against the RPA on its own structures, on Cu, Ru, Mo and TiN, r²SCAN+rVV10 bound molecules more strongly by 0.42 eV on average (44%, in 38 cases), and atoms and radicals by 0.45 eV (12%, in 17). rev-vdW-DF2 did so by 21% and 13%. In 70 random cases, two searches that were at least as thorough as this one differed by over 0.05 eV in five (by up to 1.2 eV, or about 50%), and in a sixth only one of them found a minimum with the molecule whole. So a lower structure is missed in a few per cent or more. In 25 cases, 1.3 to 2 times the area moved the energy by 0.02 eV on average (1%), and 0.19 at most. On ten metallic faces two more held layers moved CO's and O's energies by 0.06 eV on average (2%), and by 0.13 at most.", "adsorption_energy_eV": {"r²SCAN+rVV10": -5.52, "rev-vdW-DF2": -4.91, "vdW-DF2": -4.3}, "agreement": "The 3 functionals agree on the sign. They span 1.22 eV, or 22% of r²SCAN+rVV10's value.", "log10_of_the_desorption_rate_per_s": {"about": "Only an estimate, which takes the binding energy for the barrier. Its prefactor of 1e16 per second is assumed, and could be off by two or three powers of ten. Each 0.1 eV of error in the energy is about another, and r²SCAN+rVV10 mostly binds too strongly, so the true rate is probably higher, and may lie outside the range. A reaction may come first.", "150 °C": {"r²SCAN+rVV10": -50, "range_over_the_functionals": [-50, -35]}, "300 °C": {"r²SCAN+rVV10": -33, "range_over_the_functionals": [-33, -22]}}, "in_r²SCAN+rVV10": {"geometry": {"about": "A bond here is a distance within 0.4 Å of the sum of two covalent radii, or 0.3 Å with H.", "binding": "2 of its O are each bonded to 1 Ta of the surface; its Mo is bonded to 1 C of the surface; 2 of its Cl are each bonded to 1 Ta of the surface.", "bonds_to_the_surface": {"adsorbate O (which had bonds to 1 Mo) to surface Ta (which had 5 C among its neighbours)": {"ang": [1.99, 1.99], "bond_index_ICOBI": [0.76, 0.75]}, "adsorbate Mo (which had bonds to 2 Cl and 2 O) to surface C (which had bonds to 5 Ta)": {"ang": [1.96], "bond_index_ICOBI": [1.0]}, "adsorbate Cl (which had bonds to 1 Mo) to surface Ta (which had 5 C among its neighbours)": {"ang": [2.54, 2.54], "bond_index_ICOBI": [0.47, 0.47]}}, "height_of_its_lowest_Mo_over_the_outermost_C_and_Ta_ang": 2.04, "its_most_changed_bonds_free_and_adsorbed_ang": {"Mo–Cl": [[2.249, 2.513], [2.249, 2.512]], "Mo–O": [[1.675, 1.875], [1.675, 1.873]]}, "largest_move_in_the_slab_but_for_H_ang": {"Ta": 0.28}, "shortest_distance_to_its_periodic_images_ang": 7.18}, "parts_of_the_energy_eV": {"straining_the_slab": 1.75, "straining_the_adsorbate": 5.48, "joining_the_two_in_those_shapes": -12.75}, "rVV10's_term_within_the_whole_eV": -0.62, "bader_charges_e": {"net_on_the_adsorbate's_atoms": -1.55, "at_its_closest_bonds_before_and_after": {"adsorbate O (which had bonds to 1 Mo)": [-0.75, -1.05], "adsorbate Mo (which had bonds to 2 Cl and 2 O)": [2.46, 1.86], "surface C (which had bonds to 5 Ta)": [-1.88, -1.81], "adsorbate Cl (which had bonds to 1 Mo)": [-0.48, -0.65]}}, "dipole_of_the_free_adsorbate_debye": 1.22, "work_function_clean_and_covered_eV": [3.62, 4.29], "d_band_centre_of_the_clean_site_from_the_fermi_level_eV": {"Ta": 0.38}, "vibrations": {"about": "Harmonic and unscaled. The slab is fixed but for atoms bonded to the adsorbate (unless 6.5 or more times as heavy as their partner), so some modes are partly the slab's. The zero-point change is with all of it fixed. The adsorbed list has only modes with over 12% of their kinetic energy on the adsorbate, so it may lack the Mo–C stretching against the surface, in which mostly the slab's lighter atom moves. Modes against the surface are rough, and those under 100 cm⁻¹ aren't listed.", "free_per_cm": [1036, 1007, 458, 440, 344, 240, 207, 177, 117], "adsorbed_per_cm": [670, 653, 478, 422, 314, 291, 272, 233, 227, 210, 186, 154, 148, 138, 128, 120, 112], "change_of_zero_point_energy_on_adsorption_eV": 0.02}, "other_relaxed_structures": [{"binding": "It is split into Cl2MoO (bonded to the surface's C and Ta) and O (bonded to the surface's C and Ta). Within the adsorbate 1 Mo–O bond opened.", "energy_from_the_same_zero_eV": -1.44}], "structure": {"about": "In Å, from the slab's nearest atom, with z along the outward normal.", "cell_ang": [[11.354, 0.0, 0.0], [0.0, 11.354, 0.0], [0.0, 0.0, 28.0]], "adsorbate": ["Mo -0.12 -0.17 1.95", "O -1.97 -0.41 2.03", "O 0.37 -1.98 2.03", "Cl 2.26 0.40 2.51", "Cl -0.50 2.25 2.51"], "nearest_atoms_of_the_slab": ["C 0.00 0.00 0.00", "Ta 0.46 -2.28 0.07", "Ta -2.29 -0.43 0.06", "Ta 2.27 0.45 -0.02", "Ta -0.44 2.27 -0.02", "C -1.77 -2.65 -0.07", "C 2.64 -1.76 -0.05", "C -2.64 1.76 -0.06", "C -4.39 -0.88 -0.02", "C 0.88 -4.39 -0.02", "C -0.88 4.39 -0.05", "C 4.39 0.88 -0.05", "C 1.76 2.63 -0.03"]}}, "as_the_other_functionals_relaxed_it": {"rev-vdW-DF2": {"lattice_longer_by_percent": 0.2, "bond_from_its_O_to_Ta_ang": 2.02}, "vdW-DF2": {"lattice_longer_by_percent": 2.3, "bond_from_its_O_to_Ta_ang": 2.01}}, "orbital_levels_from_the_vacuum_eV": {"about": "An empty level within 1.2 eV of the vacuum is left out.", "r²SCAN+rVV10": {"free_adsorbate": {"highest_filled": -8.68, "lowest_empty": -4.51}}}, "runs_below": "They are those on the slab with its adsorbate, and any that ran out of memory. The references' had like inputs, and are left out with their warnings. The first steps were stopped after six on purpose, which the DFT code can call a failure.", "run_times": ["run in the DFT code that needed more memory, 14 runs: 198 to 814 s each on 8 vCPUs (AMD EPYC, Intel Xeon).", "relaxations with a learned potential, and not DFT (109 atoms): 30 s on one shared H100.", "search for poses with the learned potential PET-MAD-S 1.6.0 and D3 (109 atoms): 928 s on 16 vCPUs (Intel Xeon).", "r²SCAN+rVV10 first steps from several poses in the DFT code, 2 runs (109 atoms): 1,878 to 2,636 s each on 16 vCPUs (AMD EPYC, Intel Xeon).", "r²SCAN+rVV10 relaxation, 4 runs (109 atoms): 276 to 698 s each on 16 vCPUs (AMD EPYC, Intel Xeon).", "r²SCAN+rVV10 forces at displaced structures, for vibrations, in the DFT code (109 atoms): 13,805 s on 16 vCPUs (Intel Xeon).", "r²SCAN+rVV10 single point (109 atoms): 5,468 s on 32 vCPUs (Intel Xeon).", "r²SCAN+rVV10 single point (109 atoms): 1,446 s on 16 vCPUs (Intel Xeon).", "run in the DFT code that needed more memory: 1,118 s on 16 vCPUs (AMD EPYC).", "rev-vdW-DF2 relaxation (109 atoms): 281 s on 16 vCPUs (AMD EPYC).", "rev-vdW-DF2 single point (109 atoms): 191 s on 16 vCPUs (AMD EPYC).", "vdW-DF2 relaxation (109 atoms): 432 s on 16 vCPUs (AMD EPYC).", "vdW-DF2 single point (109 atoms): 231 s on 16 vCPUs (AMD EPYC)."]}